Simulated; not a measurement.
{"formula": "LiLa2PuS5", "space_group": "Cmc2_1", "property": "effective masses", "method": {"name": "r²SCAN without spin–orbit coupling or phonons, as the bare bands' conductivity masses, averaged over each edge's carriers at 300 K", "program": "The DFT code and BoltzTraP2 26.3.1"}, "notes": ["A carrier's mass is the harmonic mean over directions.", "The distance to the next band is the least at one k-point, among the states within 0.1 eV of the edge.", "The masses are averaged over magnetic domains.", "The moments are held in their order, which a real crystal may have lost at 300 K. Another order, even of nearly the same energy, can halve or double a heavy mass.", "Values are capped at 50 mₑ. A heavier mass is only rough, and the interpolation's noise can make it far too light.", "In reality an actinide's 5f bands are much changed by spin–orbit coupling and by correlation, which are left out, so the figures for any edge that is made of them are only a rough guide.", "The remaining notes are on the crystal's structure and ground state.", "A partly filled 5f shell has several states in r²SCAN, and a calculation can end in one that is up to 0.1 eV per atom above the lowest, with another gap and another ranking of the magnetic orders.", "r²SCAN puts the filled 5f levels of plutonium too high and the empty ones too low, so the real gap may be much wider than r²SCAN's.", "The ground state's band edges weren't searched for again with spin–orbit coupling, so its gap with that may be too wide. The ground state's two gaps alone don't show whether spin–orbit coupling has inverted the bands.", "With spin–orbit coupling a gap in r²SCAN is usually too narrow, unless the bands are inverted, so it needn't be nearer the real one than the gap without.", "r²SCAN can choose the wrong magnetic order, or give one to a crystal that really has none."], "caution": "Some of these results are doubtful; see the notes after them.", "values": {"electron_mass_mₑ": 0.61, "electron_masses_by_direction_mₑ": {"along c": 0.48, "along a": 0.49, "along b": 1.4}, "electron_density_of_states_mass_mₑ": 0.65, "effective_density_of_conduction_states_at_300_K_per_cm3": 1.3e+19, "distance_to_the_next_conduction_band_of_its_spin_eV": 0.43, "hole_mass_mₑ": "over 50", "hole_masses_by_direction_mₑ": {"along c": "over 50", "along b": "over 50", "along a": "over 50"}, "hole_density_of_states_mass_mₑ": 26, "effective_density_of_valence_states_at_300_K_per_cm3": 3.4e+21, "distance_to_the_next_valence_band_of_its_spin_eV": 0.0}, "structure": {"cell": {"a": 4.078, "b": 16.753, "c": 12.085}, "sites": [["Li", "4a", 0, 0.0116, 0], ["La", "4a", 0, 0.378, 0.1835], ["La", "4a", 0, 0.3891, 0.7976], ["Pu", "4a", 0, 0.3041, 0.4815], ["S", "4a", 0, 0.0021, 0.1978], ["S", "4a", 0, 0.1371, 0.4822], ["S", "4a", 0, 0.1957, 0.1389], ["S", "4a", 0, 0.209, 0.8237], ["S", "4a", 0, 0.4565, 0.4146]], "relaxed_in": "r²SCAN", "starting_structure": "a calculated one from the Alexandria database"}, "ground_state": {"method": "r²SCAN", "program": "dft", "energy_above_hull_meV_per_atom": 35, "magnetic_order": "antiferromagnetic"}, "notes_on_the_results": {"notes": ["Spin–orbit coupling, which is left out, takes much of r²SCAN's gap, so the real masses may be far from these, and even several times lighter.", "Holes: 350 mₑ along c, 550 along b and 730 along a, with a harmonic mean of 500. Their density-of-states mass, with all bands and valleys, is 26.3 mₑ. At the edge's own wavevector, the next band of its spin lies 0.01 eV lower. Among the states within 0.1 eV of the edge, that vertical distance falls to zero.", "HSE06 puts a band edge in another valley, so the masses may differ from these.", "The gap of these bands, 0.47 eV, is well under HSE06's, 1.45, so their edges may be other states than the real ones, or have other shapes.", "The magnetic cell is twice as large as the crystal's primitive cell. That folds the bands, so the next band can be the same one, brought from another wavevector.", "The remaining notes are on the crystal's structure and ground state.", "The ground state's moments on plutonium are the spins alone, without the orbital moments that spin–orbit coupling brings. The real moments on plutonium, and their order, may be quite different, or they may vanish."], "on_the_method": {"known_error": "We have no test on magnets or on bands as narrow as its holes', whose masses depend strongly on the functional, and whose real carriers often hop as small polarons."}}, "run_times": {"this_property": ["r²SCAN single point with band energies, 8 runs (36 atoms, 60 k-points, spin-polarised): from 3.7 min (bands at 1 k-point) to 22 min (bands at 160 k-points) on 16 vCPUs (Intel Xeon), summing to 1.8 h.", "BoltzTraP2, band interpolation and Boltzmann transport (36 atoms, 20 bands, 305 irreducible k-points): 5 s on 4 vCPUs (AMD EPYC).", "Together these used 29 vCPU-hours."]}}